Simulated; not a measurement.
{"material": "amorphous Ti₀.₉Zr₀.₁O₂ on GaSb", "family": "amorphous insulators on silicon, germanium and other cubic channels", "design": {"channel": "GaSb", "host": "Ti", "guest": "Zr", "share": 0.1, "nitrogen": 0}, "what": "one cell of amorphous Ti₀.₉Zr₀.₁O₂", "formula": "Ti31Zr3O68", "method": "Quenched from the melt with the learned potential PET-MAD, which also gave the vibrations, and relaxed with its cell in r²SCAN (our DFT code). The gap with vibrations is from one snapshot, so its difference from the gap at rest is noisy. A gap is at Γ. It passes over one filled level for every 20 anions, and up to as many empty ones that are spread over fewer than ten atoms. Our DFT code is version 0.2.0, and VASP is version 6.6.1, in our patched build r10. PET-MAD gives forces in two ways, as the gradient of its energy and by a quicker direct prediction, which needn't agree with it. This cell was quenched with the gradient, and the glasses in the method's own check against measurements with the direct forces. The optical permittivity is from r²SCAN in VASP.", "check_against_measurements": {"summary": "This method failed its check, against internal photoemission from one group on 12 channels and photoemission from seven groups on silicon. Between channels, a change in the insulator's conduction edge over the channel's valence edge was 0.68 eV off (root mean square), where 0.5 was allowed and predicting no change gives 0.70. A change of insulator was 0.69 eV off for electrons, against 0.64, and 0.87 for holes, against 0.92. Without silica, both were about twice as far off as predicting no change. Against internal photoemission, the conduction edges of insulators other than silica lay 0.5 eV too low on silicon, on average, and 0.5 eV too high on germanium. Barriers for holes were 0.7 eV too high on average, and Al₂O₃'s and HfO₂'s on silicon 0.9 to 2.3 eV too high. Nine of the alloy channels weren't compared, SiGe among them. The channel's gap, which the barrier for electrons subtracts, is unchecked, as are the density, the permittivity and the bonds.", "properties": {}}, "caveats": ["By our own rule, a cell is partly crystallised if its cations' strongest Bragg peak is over half a perfect crystal's. Glassy ones have 0.15 to 0.4 of it, and some lie between.", "The hybrid's gaps of these glasses can miss those of real films by about 2 eV either way. Silica's is 9.9 eV against a measured 8.9 (Afanas'ev and Stesmans, 2000)."], "quench_ps": 13.8, "partly_crystallised": false, "density_g_cm3": 3.451, "optical_permittivity_zz": 4.661, "gap_ev": {"r2scan": 3.194, "hse06": 4.4, "dielectric_dependent_pbe0": 4.826, "dielectric_dependent_pbe0_with_vibrations": 4.56}, "cations": {"Ti": {"anions_around": 5.419, "median_bond_angstrom": 1.926}, "Zr": {"anions_around": 6.667, "median_bond_angstrom": 2.114}}, "largest_force_left_ev_angstrom": 0.048, "structure_from_learned_potential": {"lattice_angstrom": [[11.119, 0.0, 0.0], [0.0, 11.119, 0.0], [0.0, 0.0, 11.119]], "sites_fractional": [["O", 0.3083, 0.3593, 0.0603], ["O", 0.0569, 0.5634, 0.6442], ["O", 0.2077, 0.3047, 0.3937], ["O", 0.6129, 0.7326, 0.6095], ["Ti", 0.699, 0.3409, 0.055], ["O", 0.6874, 0.8522, 0.7752], ["O", 0.3584, 0.3455, 0.8085], ["O", 0.7195, 0.6758, 0.9254], ["O", 0.7612, 0.27, 0.613], ["Ti", 0.9836, 0.2627, 0.9082], ["Ti", 0.3323, 0.5031, 0.1524], ["Ti", 0.2681, 0.2765, 0.9307], ["O", 0.8357, 0.7624, 0.1263], ["O", 0.3804, 0.1508, 0.9199], ["Ti", 0.9849, 0.8128, 0.174], ["O", 0.7288, 0.0395, 0.9876], ["O", 0.1097, 0.3813, 0.8661], ["Ti", 0.6194, 0.6955, 0.7808], ["Zr", 0.0941, 0.5283, 0.0169], ["O", 0.7978, 0.1495, 0.4114], ["O", 0.3726, 0.8093, 0.0727], ["O", 0.825, 0.3325, 0.9284], ["O", 0.9544, 0.5803, 0.9139], ["O", 0.2304, 0.6922, 0.7784], ["Ti", 0.687, 0.267, 0.3304], ["O", 0.4051, 0.2962, 0.5312], ["Ti", 0.5119, 0.2613, 0.8195], ["Ti", 0.9378, 0.2646, 0.1675], ["O", 0.9961, 0.3145, 0.5432], ["O", 0.032, 0.925, 0.0681], ["O", 0.3805, 0.5589, 0.6069], ["O", 0.4435, 0.8689, 0.3179], ["O", 0.1842, 0.6059, 0.4479], ["O", 0.1052, 0.7969, 0.2971], ["Ti", 0.0668, 0.9233, 0.4247], ["Ti", 0.3799, 0.286, 0.3755], ["O", 0.4721, 0.6934, 0.8432], ["Ti", 0.7631, 0.871, 0.6183], ["Ti", 0.6227, 0.9641, 0.0961], ["Ti", 0.8133, 0.5157, 0.8802], ["Zr", 0.8908, 0.1432, 0.5994], ["O", 0.4125, 0.4322, 0.2963], ["Ti", 0.0606, 0.3929, 0.6818], ["O", 0.7737, 0.2347, 0.1704], ["O", 0.6173, 0.3753, 0.1995], ["Ti", 0.7861, 0.9878, 0.3739], ["Ti", 0.3834, 0.9897, 0.9817], ["Ti", 0.4473, 0.7481, 0.1993], ["Ti", 0.3351, 0.9963, 0.2623], ["O", 0.508, 0.5837, 0.1478], ["O", 0.704, 0.9955, 0.2373], ["O", 0.6047, 0.7947, 0.1288], ["O", 0.9832, 0.2143, 0.752], ["O", 0.6879, 0.543, 0.7544], ["O", 0.478, 0.0238, 0.1357], ["O", 0.5786, 0.1232, 0.7702], ["O", 0.6822, 0.4178, 0.4122], ["O", 0.8632, 0.7452, 0.6231], ["O", 0.1413, 0.167, 0.9533], ["O", 0.9309, 0.9232, 0.3075], ["O", 0.3815, 0.8026, 0.548], ["O", 0.2097, 0.3791, 0.6434], ["Ti", 0.5254, 0.7866, 0.4766], ["Ti", 0.7448, 0.4261, 0.6352], ["O", 0.5314, 0.6568, 0.3757], ["Ti", 0.3826, 0.4061, 0.6483], ["O", 0.2975, 0.8959, 0.8819], ["O", 0.5523, 0.3685, 0.6997], ["O", 0.6687, 0.9006, 0.4706], ["O", 0.0049, 0.3745, 0.0704], ["O", 0.2134, 0.9697, 0.3745], ["O", 0.2702, 0.591, 0.0036], ["O", 0.0564, 0.167, 0.2334], ["O", 0.5762, 0.3099, 0.9586], ["O", 0.9258, 0.36, 0.3154], ["O", 0.2508, 0.0196, 0.1141], ["O", 0.8768, 0.4361, 0.7351], ["O", 0.5488, 0.2158, 0.3625], ["O", 0.7343, 0.5825, 0.2583], ["O", 0.3489, 0.1455, 0.2999], ["Ti", 0.5736, 0.5135, 0.2923], ["Ti", 0.0641, 0.2491, 0.4039], ["O", 0.3095, 0.6558, 0.2426], ["O", 0.7945, 0.0284, 0.7129], ["O", 0.0463, 0.1005, 0.4789], ["O", 0.0514, 0.6637, 0.1296], ["Ti", 0.843, 0.5044, 0.3623], ["O", 0.536, 0.9441, 0.9326], ["Ti", 0.7129, 0.6693, 0.0932], ["Ti", 0.3237, 0.7312, 0.904], ["Zr", 0.2535, 0.6878, 0.5986], ["Ti", 0.0936, 0.0731, 0.0869], ["O", 0.8357, 0.5315, 0.5265], ["O", 0.174, 0.4872, 0.1995], ["O", 0.0839, 0.799, 0.5374], ["O", 0.9446, 0.1532, 0.034], ["Ti", 0.149, 0.6336, 0.295], ["O", 0.9649, 0.616, 0.3679], ["O", 0.8833, 0.9597, 0.5262], ["Ti", 0.9754, 0.6551, 0.5421], ["Ti", 0.6728, 0.0103, 0.8393], ["O", 0.7461, 0.4991, 0.0442]]}, "structure_after_r2scan": {"lattice_angstrom": [[11.091, 0.055, 0.01], [0.055, 11.136, 0.086], [0.01, 0.086, 11.088]], "sites_fractional": [["O", 0.3057, 0.3617, 0.0579], ["O", 0.0581, 0.5646, 0.6428], ["O", 0.208, 0.3063, 0.3928], ["O", 0.6095, 0.7347, 0.6102], ["Ti", 0.6991, 0.3414, 0.0572], ["O", 0.6851, 0.8525, 0.7751], ["O", 0.3601, 0.3474, 0.8084], ["O", 0.7191, 0.6767, 0.9256], ["O", 0.7635, 0.269, 0.6142], ["Ti", 0.985, 0.2623, 0.9072], ["Ti", 0.3343, 0.5032, 0.1517], ["Ti", 0.2683, 0.2764, 0.93], ["O", 0.835, 0.761, 0.1284], ["O", 0.3809, 0.1513, 0.9191], ["Ti", 0.9852, 0.8113, 0.1714], ["O", 0.7293, 0.0405, 0.9851], ["O", 0.1099, 0.3804, 0.8625], ["Ti", 0.6183, 0.696, 0.7807], ["Zr", 0.0968, 0.5279, 0.0157], ["O", 0.7992, 0.1493, 0.4111], ["O", 0.3733, 0.8119, 0.0716], ["O", 0.828, 0.3356, 0.9336], ["O", 0.9551, 0.5788, 0.914], ["O", 0.228, 0.6941, 0.7776], ["Ti", 0.6861, 0.2675, 0.331], ["O", 0.4048, 0.2918, 0.5328], ["Ti", 0.5134, 0.2615, 0.8195], ["Ti", 0.9402, 0.2653, 0.1685], ["O", 0.9973, 0.3141, 0.5445], ["O", 0.0326, 0.9244, 0.0646], ["O", 0.3828, 0.559, 0.608], ["O", 0.4439, 0.8678, 0.3177], ["O", 0.1909, 0.6013, 0.4454], ["O", 0.1033, 0.7949, 0.2958], ["Ti", 0.0644, 0.9221, 0.4224], ["Ti", 0.3799, 0.2846, 0.3764], ["O", 0.4705, 0.6951, 0.8433], ["Ti", 0.76, 0.8723, 0.6176], ["Ti", 0.6231, 0.9658, 0.0954], ["Ti", 0.813, 0.5172, 0.8815], ["Zr", 0.892, 0.141, 0.5994], ["O", 0.414, 0.4321, 0.297], ["Ti", 0.0601, 0.3946, 0.6809], ["O", 0.7755, 0.2357, 0.1726], ["O", 0.617, 0.376, 0.2014], ["Ti", 0.7862, 0.989, 0.3729], ["Ti", 0.3827, 0.989, 0.9818], ["Ti", 0.4488, 0.7481, 0.1984], ["Ti", 0.3354, 0.9974, 0.262], ["O", 0.5127, 0.5869, 0.1493], ["O", 0.7033, 0.9985, 0.2359], ["O", 0.606, 0.7968, 0.1299], ["O", 0.9814, 0.21, 0.7539], ["O", 0.6876, 0.5429, 0.7563], ["O", 0.4769, 0.025, 0.1342], ["O", 0.5773, 0.1235, 0.7678], ["O", 0.6806, 0.4171, 0.414], ["O", 0.8589, 0.7435, 0.6276], ["O", 0.1406, 0.168, 0.9541], ["O", 0.9318, 0.9264, 0.3037], ["O", 0.3771, 0.8014, 0.5463], ["O", 0.2106, 0.3824, 0.6423], ["Ti", 0.5221, 0.7881, 0.4757], ["Ti", 0.7427, 0.4242, 0.6377], ["O", 0.5312, 0.656, 0.3781], ["Ti", 0.3832, 0.4053, 0.6465], ["O", 0.2942, 0.8989, 0.8818], ["O", 0.5548, 0.3692, 0.6981], ["O", 0.667, 0.9028, 0.4702], ["O", 0.012, 0.3744, 0.0727], ["O", 0.2117, 0.9677, 0.3717], ["O", 0.2726, 0.5931, 0.0033], ["O", 0.0576, 0.1654, 0.2353], ["O", 0.5777, 0.3078, 0.9585], ["O", 0.9279, 0.3606, 0.317], ["O", 0.2504, 0.0209, 0.1144], ["O", 0.8771, 0.4351, 0.7362], ["O", 0.549, 0.2132, 0.3643], ["O", 0.7355, 0.5811, 0.2597], ["O", 0.3482, 0.1461, 0.2994], ["Ti", 0.5746, 0.5136, 0.2974], ["Ti", 0.065, 0.2489, 0.4053], ["O", 0.3107, 0.6555, 0.2392], ["O", 0.7924, 0.0257, 0.7085], ["O", 0.0457, 0.0994, 0.48], ["O", 0.0532, 0.6634, 0.1265], ["Ti", 0.8446, 0.5039, 0.3643], ["O", 0.5357, 0.9441, 0.9324], ["Ti", 0.7116, 0.6685, 0.0941], ["Ti", 0.3211, 0.7344, 0.9024], ["Zr", 0.2509, 0.6847, 0.5973], ["Ti", 0.0913, 0.0721, 0.088], ["O", 0.8332, 0.5304, 0.5281], ["O", 0.1772, 0.4872, 0.2002], ["O", 0.0817, 0.7947, 0.5345], ["O", 0.9439, 0.1544, 0.0371], ["Ti", 0.1514, 0.6323, 0.2946], ["O", 0.9644, 0.6165, 0.3711], ["O", 0.8839, 0.9558, 0.5233], ["Ti", 0.9691, 0.656, 0.5441], ["Ti", 0.672, 0.0096, 0.8378], ["O", 0.7445, 0.4996, 0.0454]]}, "run_times": ["r²SCAN and HSE06 on the channel's crystal in our DFT code (8 atoms): 64 s on 16 vCPUs (AMD EPYC).", "melt and quench of the insulator on the channel with PET-MAD, 10 runs (256 atoms): 940 to 3,460 s each on 16 vCPUs (AMD EPYC, Intel Xeon).", "r²SCAN relaxation of the stack in our DFT code, 10 runs (256 atoms): 298 to 806 s each on 16 vCPUs (AMD EPYC, Intel Xeon).", "melt, quench and vibrations of the glass with PET-MAD, on its energy's gradient, 6 runs (102 atoms): 3,658 to 3,861 s each on 4 vCPUs (AMD EPYC).", "r²SCAN relaxation of the glass in our DFT code, 6 runs (102 atoms): 208 to 464 s each on 16 vCPUs (AMD EPYC, Intel Xeon).", "levels of the glass in our DFT code, once with HSE06 and twice with dielectric-dependent PBE0, 6 runs (102 atoms): 257 to 1,268 s each on 16 vCPUs (AMD EPYC, Intel Xeon)."]}